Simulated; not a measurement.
{"material": "amorphous Ge₀.₆Hf₀.₄O₁.₂₂N₀.₅₂ on 4H-SiC", "family": "amorphous insulators on GaN and silicon carbide", "design": {"channel": "4H-SiC", "host": "Ge", "guest": "Hf", "share": 0.4, "nitrogen": 0.3}, "what": "one cell of amorphous Ge₀.₆Hf₀.₄O₁.₂₂N₀.₅₂", "formula": "Hf16Ge24N20O50", "method": "Quenched from the melt with the learned potential PET-MAD, which also gave the vibrations, and relaxed with its cell in r²SCAN (our DFT code). The gap with vibrations is from one snapshot, so its difference from the gap at rest is noisy. A gap is at Γ. It passes over one filled level for every 20 anions, and up to as many empty ones that are spread over fewer than ten atoms. The optical permittivity is from r²SCAN in VASP.", "check_against_measurements": {"summary": "Barriers for holes were compared with 18 photoemission values from three groups, mostly of simple oxides on GaN. A change of insulator within one group's values was 0.63 eV off, against 1.03 eV for predicting no change, but among the metal oxides alone it was hardly better than predicting no change. Barriers for electrons failed the same check (1.6 eV off, no better than no change), and oxynitrides, the interface's own dipole and the other properties are unchecked.", "properties": {"barrier for holes": {"bar": "missed, with an error in a change of 0.63 eV, where 0.5 was allowed and predicting no change gives 1.03", "least_change_taken_as_resolved": "0.65 eV"}}, "failed": {"barrier for electrons": "an error in a change of 1.63 eV, against a bar of 0.50 and 1.60 for predicting no change"}}, "known_limit": "Against 12 measured cases on GaN and SiC, ten of this method's conduction edges were within about 0.8 eV, as often high as low. MgO's was about 3 eV too low, and that of an oxide of Al and Ti 1.5 eV too high. So a change in the barrier for electrons between insulators was no better than predicting none.", "caveats": ["By our own rule, a cell is partly crystallised if its cations' strongest Bragg peak is over half a perfect crystal's. Glassy ones have 0.15 to 0.4 of it, and some lie between.", "The hybrid's gaps of these glasses can miss those of real films by about 2 eV either way. Silica's is 9.9 eV against a measured 8.9 (Afanas'ev and Stesmans, 2000), and MgO's barriers on GaN are 2.3 eV for holes and 0.1 for electrons, against a measured 1.2 and 2.8 (Supardan and colleagues, 2019)."], "quench_ps": 15.0, "partly_crystallised": false, "density_g_cm3": 6.333, "optical_permittivity_zz": 3.94, "gap_ev": {"r2scan": 3.202, "hse06": 4.165, "dielectric_dependent_pbe0": 4.943, "dielectric_dependent_pbe0_with_vibrations": 4.691}, "cations": {"Ge": {"anions_around": 4.125, "median_bond_angstrom": 1.805}, "Hf": {"anions_around": 6.25, "median_bond_angstrom": 2.127}}, "largest_force_left_ev_angstrom": 0.031, "structure_from_learned_potential": {"lattice_angstrom": [[11.414, 0.0, 0.0], [0.0, 11.414, 0.0], [0.0, 0.0, 11.414]], "sites_fractional": [["Ge", 0.3846, 0.2439, 0.3986], ["O", 0.546, 0.7884, 0.0047], ["O", 0.9466, 0.3917, 0.2655], ["Ge", 0.9073, 0.6358, 0.5878], ["N", 0.4759, 0.4492, 0.9532], ["N", 0.0415, 0.2447, 0.0405], ["N", 0.4216, 0.9831, 0.1187], ["Hf", 0.6645, 0.1769, 0.5598], ["O", 0.5043, 0.2399, 0.5045], ["O", 0.6905, 0.0351, 0.441], ["O", 0.1539, 0.7065, 0.9282], ["O", 0.3622, 0.5683, 0.5846], ["O", 0.4317, 0.0128, 0.5992], ["N", 0.0221, 0.2466, 0.7805], ["Hf", 0.6287, 0.5725, 0.3001], ["Ge", 0.1414, 0.3508, 0.7618], ["Hf", 0.2005, 0.639, 0.0831], ["O", 0.3572, 0.3899, 0.4377], ["Ge", 0.3356, 0.1164, 0.1517], ["Ge", 0.1014, 0.4288, 0.2841], ["O", 0.2198, 0.7876, 0.2005], ["Ge", 0.4555, 0.519, 0.8143], ["Ge", 0.6731, 0.391, 0.7408], ["O", 0.3977, 0.7977, 0.6114], ["Hf", 0.875, 0.3849, 0.4375], ["O", 0.2188, 0.9708, 0.6472], ["O", 0.6648, 0.3655, 0.5858], ["N", 0.0352, 0.67, 0.4972], ["O", 0.7565, 0.6818, 0.6035], ["Hf", 0.1863, 0.5613, 0.551], ["Hf", 0.2832, 0.983, 0.478], ["O", 0.2359, 0.3472, 0.8785], ["N", 0.5896, 0.5362, 0.725], ["O", 0.8925, 0.4841, 0.5782], ["Ge", 0.081, 0.1769, 0.1876], ["Ge", 0.843, 0.5307, 0.908], ["N", 0.3675, 0.8921, 0.8293], ["Hf", 0.0542, 0.8532, 0.6082], ["O", 0.3579, 0.1524, 0.789], ["N", 0.7462, 0.6575, 0.884], ["N", 0.1729, 0.3054, 0.2184], ["Hf", 0.3939, 0.8134, 0.1962], ["Ge", 0.5469, 0.2889, 0.1756], ["N", 0.6113, 0.2553, 0.7919], ["N", 0.5916, 0.808, 0.7533], ["Ge", 0.6749, 0.6734, 0.7382], ["Ge", 0.6823, 0.7167, 0.016], ["Hf", 0.1111, 0.7394, 0.3412], ["Hf", 0.4809, 0.4282, 0.5611], ["O", 0.8148, 0.2372, 0.9684], ["Ge", 0.9573, 0.1884, 0.9149], ["N", 0.5494, 0.2129, 0.0371], ["O", 0.584, 0.8258, 0.5036], ["Hf", 0.7153, 0.1154, 0.8304], ["Ge", 0.1958, 0.3215, 0.0387], ["Ge", 0.0825, 0.6433, 0.8063], ["O", 0.1218, 0.504, 0.7201], ["Ge", 0.1518, 0.2736, 0.4985], ["O", 0.8911, 0.851, 0.5363], ["N", 0.5248, 0.442, 0.2106], ["O", 0.8103, 0.4291, 0.798], ["O", 0.6321, 0.6099, 0.1134], ["O", 0.4176, 0.3921, 0.731], ["N", 0.2532, 0.1604, 0.443], ["O", 0.1336, 0.8904, 0.4486], ["O", 0.005, 0.2211, 0.5266], ["N", 0.4409, 0.1946, 0.2609], ["O", 0.5459, 0.563, 0.4577], ["N", 0.5988, 0.0081, 0.9196], ["O", 0.2582, 0.665, 0.4189], ["O", 0.9302, 0.1549, 0.226], ["O", 0.3703, 0.8761, 0.3725], ["Hf", 0.7499, 0.863, 0.4501], ["N", 0.1035, 0.4182, 0.4443], ["O", 0.3793, 0.649, 0.8294], ["Hf", 0.7688, 0.1048, 0.2927], ["Hf", 0.4275, 0.7018, 0.4624], ["O", 0.2145, 0.3133, 0.6331], ["O", 0.7825, 0.2325, 0.4318], ["O", 0.9584, 0.7081, 0.7217], ["O", 0.8242, 0.4742, 0.0494], ["O", 0.8888, 0.0614, 0.8637], ["O", 0.7867, 0.8086, 0.0795], ["O", 0.983, 0.7602, 0.2235], ["O", 0.71, 0.2661, 0.2107], ["O", 0.7475, 0.73, 0.3222], ["O", 0.9919, 0.5535, 0.9019], ["O", 0.5037, 0.713, 0.2973], ["Ge", 0.3192, 0.7603, 0.7437], ["Ge", 0.3381, 0.0179, 0.7353], ["O", 0.1204, 0.5767, 0.2455], ["N", 0.1764, 0.7235, 0.6895], ["O", 0.7598, 0.4825, 0.3606], ["N", 0.3748, 0.6507, 0.1026], ["Ge", 0.4778, 0.5336, 0.0861], ["O", 0.1884, 0.0651, 0.1964], ["Ge", 0.5453, 0.903, 0.631], ["Ge", 0.5218, 0.8775, 0.8806], ["Hf", 0.8517, 0.3226, 0.1209], ["Ge", 0.9619, 0.154, 0.6629], ["N", 0.3139, 0.2175, 0.0328], ["O", 0.9998, 0.0098, 0.6572], ["O", 0.8095, 0.1784, 0.6711], ["O", 0.6681, 0.0331, 0.1743], ["Ge", 0.5589, 0.0555, 0.0675], ["O", 0.646, 0.0249, 0.6695], ["O", 0.8381, 0.9349, 0.3036], ["Hf", 0.4352, 0.2708, 0.8967], ["Ge", 0.8416, 0.804, 0.22], ["O", 0.1937, 0.4731, 0.0538]]}, "structure_after_r2scan": {"lattice_angstrom": [[11.377, -0.085, -0.101], [-0.085, 11.276, -0.015], [-0.101, -0.015, 11.609]], "sites_fractional": [["Ge", 0.3823, 0.2458, 0.3956], ["O", 0.5472, 0.7853, 0.9973], ["O", 0.9448, 0.3932, 0.2557], ["Ge", 0.9071, 0.6317, 0.5897], ["N", 0.4745, 0.4513, 0.9556], ["N", 0.0433, 0.2413, 0.0368], ["N", 0.4224, 0.981, 0.1208], ["Hf", 0.6666, 0.1774, 0.5536], ["O", 0.5044, 0.2405, 0.4997], ["O", 0.6919, 0.0361, 0.4378], ["O", 0.1601, 0.714, 0.9276], ["O", 0.3622, 0.5654, 0.5894], ["O", 0.4299, 0.0129, 0.5979], ["N", 0.0262, 0.2432, 0.7785], ["Hf", 0.6256, 0.5724, 0.3045], ["Ge", 0.1416, 0.3539, 0.7619], ["Hf", 0.1983, 0.6413, 0.0818], ["O", 0.3539, 0.3913, 0.4396], ["Ge", 0.336, 0.1148, 0.1503], ["Ge", 0.1012, 0.4271, 0.2775], ["O", 0.2181, 0.7863, 0.2046], ["Ge", 0.4572, 0.5186, 0.8168], ["Ge", 0.6745, 0.3922, 0.7457], ["O", 0.4015, 0.7942, 0.6123], ["Hf", 0.8817, 0.3883, 0.4309], ["O", 0.2171, 0.9716, 0.644], ["O", 0.6596, 0.3629, 0.594], ["N", 0.0345, 0.6648, 0.4995], ["O", 0.7564, 0.6735, 0.61], ["Hf", 0.1856, 0.5509, 0.5567], ["Hf", 0.2817, 0.9826, 0.4785], ["O", 0.2373, 0.345, 0.8771], ["N", 0.5899, 0.5363, 0.7295], ["O", 0.896, 0.4768, 0.5767], ["Ge", 0.0807, 0.1745, 0.1824], ["Ge", 0.8458, 0.5345, 0.9095], ["N", 0.3725, 0.8938, 0.8233], ["Hf", 0.0542, 0.8514, 0.6071], ["O", 0.3539, 0.1559, 0.7853], ["N", 0.7479, 0.66, 0.8878], ["N", 0.1741, 0.3046, 0.2137], ["Hf", 0.3911, 0.8136, 0.2034], ["Ge", 0.5454, 0.2891, 0.1774], ["N", 0.6135, 0.2585, 0.8047], ["N", 0.5967, 0.8109, 0.7521], ["Ge", 0.678, 0.6746, 0.7422], ["Ge", 0.6834, 0.7168, 0.0174], ["Hf", 0.1114, 0.7335, 0.3454], ["Hf", 0.4801, 0.426, 0.5659], ["O", 0.8184, 0.2363, 0.9613], ["Ge", 0.9605, 0.1854, 0.9112], ["N", 0.549, 0.2134, 0.0412], ["O", 0.5845, 0.8248, 0.5044], ["Hf", 0.7168, 0.116, 0.8287], ["Ge", 0.1976, 0.3205, 0.0362], ["Ge", 0.0841, 0.6486, 0.8087], ["O", 0.1178, 0.5083, 0.7285], ["Ge", 0.15, 0.275, 0.4944], ["O", 0.8892, 0.8444, 0.5345], ["N", 0.5229, 0.4431, 0.2108], ["O", 0.8155, 0.4362, 0.7951], ["O", 0.631, 0.613, 0.1172], ["O", 0.4183, 0.3895, 0.7341], ["N", 0.2514, 0.1616, 0.4453], ["O", 0.1321, 0.8876, 0.4499], ["O", 0.0053, 0.2194, 0.5279], ["N", 0.4382, 0.1945, 0.2619], ["O", 0.5446, 0.5581, 0.46], ["N", 0.5997, 0.0111, 0.9205], ["O", 0.2552, 0.6565, 0.4249], ["O", 0.9301, 0.1536, 0.2213], ["O", 0.368, 0.8739, 0.3776], ["Hf", 0.7484, 0.8634, 0.4484], ["N", 0.0968, 0.4157, 0.4344], ["O", 0.3817, 0.6493, 0.8298], ["Hf", 0.7701, 0.106, 0.2919], ["Hf", 0.4259, 0.6973, 0.465], ["O", 0.2056, 0.3441, 0.6237], ["O", 0.7834, 0.2369, 0.4298], ["O", 0.9594, 0.7081, 0.7217], ["O", 0.8232, 0.473, 0.046], ["O", 0.8894, 0.0576, 0.8598], ["O", 0.7879, 0.8116, 0.0834], ["O", 0.9787, 0.7536, 0.2324], ["O", 0.7109, 0.2676, 0.2094], ["O", 0.7416, 0.7328, 0.3205], ["O", 0.9944, 0.5636, 0.9096], ["O", 0.4994, 0.7096, 0.3027], ["Ge", 0.3218, 0.759, 0.7421], ["Ge", 0.3386, 0.0189, 0.7316], ["O", 0.1229, 0.5758, 0.2414], ["N", 0.1775, 0.7235, 0.6899], ["O", 0.7628, 0.4888, 0.363], ["N", 0.3736, 0.6534, 0.1053], ["Ge", 0.4771, 0.5365, 0.0873], ["O", 0.1885, 0.0629, 0.1936], ["Ge", 0.5446, 0.9017, 0.63], ["Ge", 0.5258, 0.8771, 0.8769], ["Hf", 0.8498, 0.3199, 0.1152], ["Ge", 0.9603, 0.1537, 0.6611], ["N", 0.3155, 0.2163, 0.0321], ["O", 0.9956, 0.0077, 0.6556], ["O", 0.8082, 0.1816, 0.6702], ["O", 0.6689, 0.0311, 0.1748], ["Ge", 0.56, 0.0541, 0.0671], ["O", 0.6441, 0.0284, 0.666], ["O", 0.8407, 0.9369, 0.3063], ["Hf", 0.4365, 0.2704, 0.8985], ["Ge", 0.8402, 0.8048, 0.2233], ["O", 0.1936, 0.474, 0.048]]}, "run_times": ["r²SCAN and HSE06 on the channel's crystal in our DFT code (8 atoms): 8 s on 16 vCPUs (Intel Xeon).", "melt, quench and vibrations of the glass with PET-MAD, 6 runs (110 atoms): 1,644 to 1,852 s each on 4 vCPUs (AMD EPYC, Intel Xeon).", "r²SCAN relaxation of the glass in our DFT code, with no result: 1,956 s on 16 vCPUs (Intel Xeon).", "r²SCAN relaxation of the glass in our DFT code, 5 runs (110 atoms): 235 to 1,003 s each on 16 vCPUs (AMD EPYC, Intel Xeon).", "levels of the glass in our DFT code, once with HSE06 and twice with dielectric-dependent PBE0, 5 runs (110 atoms): 436 to 1,195 s each on 16 vCPUs (AMD EPYC, Intel Xeon).", "melt and quench of the insulator on the channel with PET-MAD, 10 runs (288 atoms): 1,057 to 2,010 s each on 16 vCPUs (AMD EPYC, Intel Xeon).", "r²SCAN relaxation of the stack in our DFT code, 10 runs (384 atoms): 260 to 846 s each on 16 vCPUs (AMD EPYC, Intel Xeon)."]}